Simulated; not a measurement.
{"formula": "CaGeS2", "space_group": "Pmc2_1", "property": "dielectric response", "method": {"name": "r²SCAN perturbation theory, at 0 K", "program": "dft", "known_error": "In our tests against measurements, in r²SCAN, electronic permittivities of main-group and closed-shell compounds were typically 4% too high (65 crystals), and static ones from 20 to 40 were 16% off (20, mostly measured at room temperature)."}, "notes": ["In our tests on crystals that have gaps under 1.5 eV and no Pb or Bi, the electronic permittivity was up to 40% off.", "The indices and the reflectance, at normal incidence, hold well below the gap and above the vibrations, and the polarisability is by Clausius and Mossotti's relation. A single permittivity is a mean over directions, and the single index and the reflectance follow from the mean electronic permittivity. The principal indices are listed lowest first, and the birefringence is their spread.", "Tensors have x along a and y in the plane of a and b, and a Born tensor is that of the atom at its site's listed position, with a row for each direction of the field. An element's sites are numbered in the structure's order.", "The listed frequencies are harmonic, at Γ and transverse, with each degenerate set given once. Stability away from Γ wasn't calculated.", "The static permittivity is for a cell that keeps its shape, so it leaves out any part from a piezoelectric strain."], "caution": "Some of these results are doubtful; see the notes after them.", "structure": {"cell": {"a": 3.929, "b": 3.971, "c": 10.846}, "sites": [["Ca", "2a", 0, 0.1901, 0], ["Ge", "2b", 0.5, 0.3786, 0.2346], ["S", "2a", 0, 0.2402, 0.7252], ["S", "2b", 0.5, 0.3097, 0.4454]], "relaxed_in": "r²SCAN", "starting_structure": "a calculated one from the Open Quantum Materials Database"}, "values": {"static_permittivity": 28.7, "electronic_permittivity": 9.62, "ionic_permittivity": 19.1, "refractive_index": 3.1, "principal_refractive_indices": [2.737, 3.038, 3.485], "birefringence": 0.748, "reflectance_below_the_gap": 0.263, "electronic_polarisability_Å3_per_formula_unit": 15.0, "static_permittivity_tensor": [[45.6, 0, 0], [0, 15.6, 0], [0, 0, 24.8]], "electronic_permittivity_tensor": [[12.1, 0, 0], [0, 9.23, 0], [0, 0, 7.49]], "born_charges_e": [{"site": "Ca", "mean": 2.64, "tensor": [[2.42, 0, 0], [0, 2.52, -0.16], [0, 0.06, 2.99]]}, {"site": "Ge", "mean": 2.73, "tensor": [[4.37, 0, 0], [0, 1.99, -0.68], [0, -0.63, 1.82]]}, {"site": "S1", "mean": -3.07, "tensor": [[-4.9, 0, 0], [0, -2.61, -0.07], [0, -0.11, -1.71]]}, {"site": "S2", "mean": -2.29, "tensor": [[-1.89, 0, 0], [0, -1.89, 0.24], [0, 0.05, -3.1]]}], "infrared_active_frequencies_cm-1": [42, 95, 106, 109, 123, 142, 145, 179, 196, 214, 236, 241, 245, 247, 251, 332, 369], "permittivity_that_each_adds": [2.28, 0.01, 0.34, 0.24, 0.06, 10.4, 2.49, 0.0, 0.32, 0.06, 0.09, 1.54, 0.54, 0.12, 0.19, 0.4, 0.01], "other_optical_frequencies_cm-1": [65, 94, 143, 244], "highest_polar_longitudinal_frequency_cm-1": 370}, "ground_state": {"method": "r²SCAN", "program": "dft", "energy_above_hull_meV_per_atom": 87, "magnetic_order": "none"}, "notes_on_the_results": {"notes": ["The k-mesh may be coarse for the vibrations. It wasn't refined further, since a small error in their forces would change the static permittivity by under 4%.", "The least direct gap is only 0.84 eV in r²SCAN, whose gaps are usually too narrow, so the electronic permittivity and the figures that grow with it may be too large. In our tests r²SCAN's ε∞ was 7% above measurement in GaAs, but 29% in Cu₂O, whose band edge has d states.", "Of the 19.1 that the ions add to the mean permittivity, 10.4 comes from the vibration at 142 cm⁻¹ (kinetic energy 79% S and 16% Ge), 2.49 from that at 145 cm⁻¹ (73% Ca, 14% S and 13% Ge) and 2.28 from that at 42 cm⁻¹ (40% Ge, 37% S and 23% Ca). The polar vibrations' mean frequency, weighted by what each adds and taken over inverse squares, is 97 cm⁻¹.", "The lowest optical vibration's kinetic energy is 40% Ge, 37% S and 23% Ca, and the highest one's 74% S and 23% Ge.", "The remaining notes are on the crystal's structure and ground state.", "At its size, the gap in r²SCAN is typically 20 to 40% too narrow, by our tests, and can be under half the real one."]}, "run_times": {"this_property": ["r²SCAN DFPT Γ-point phonons, permittivity and Born charges with their ground state (8 atoms, 128 k-points, 1,000-point k-mesh for the density and further k-points of its own for the field's response): 48 s on 16 vCPUs (AMD EPYC)."]}}